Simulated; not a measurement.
{"material": "amorphous SiO₂/largely crystalline HfO₂ with an oxide layer of 75% Tl and 25% La", "family": "dipole layers between amorphous silica and largely crystalline hafnia", "design": {"dopant": "Tl", "codopant": "La", "share": 25}, "added_cations_1e14_per_cm2": {"La": 1.81, "Tl": 5.44}, "method": "Learned potentials made this structure. NEP89 quenched the two films, and PET-MAD relaxed them, and then, with every mass set to 25 u, melted the middle of the stack at 5000 K, held it at 3200 K for 4.5 ps, cooled it to 1400 K in 9 ps and then to 100 K, and relaxed it. r²SCAN at 500 eV (PAW, Γ point, dipole correction) then relaxed it for up to 12 steps, towards 0.12 eV/Å. Atoms tagged 0 stayed where the potentials put them, and those tagged 2 moved as one body. The undoped stacks' and crystalline oxides' values were calculated beforehand in the DFT code, with the same PAW files. A threshold shift is the vacuum step of a blank, which is the same stack with a layer of HfO₂, less this stack's.", "check_against_measurements": "This method missed its check: for six elements, differences between mean shifts were 0.32 V off, where 0.25 was allowed and predicting no change gives 0.44. That supports a large change's direction, and not its size. The other quantities are unchecked. No measured shift was compared for Tl.", "limits": "There is no silicon channel, gate metal or fixed charge, and the layer was put at the interface by hand. The potentials have no explicit long-range electrostatics. PET-MAD's energies favour large dipoles more than r²SCAN's do, so it probably exaggerates differences between layers. The slab's free faces can set its gap. The melt's height is fixed by an assumed volume for each oxide, which the added thickness mostly repeats.", "note": "This is one small glass. Its step scatters from glass to glass by 0.6 to 1.2 V, depending on the layer, so only the mean of many is a prediction. A state's shares are as the DFT code divides it among the atoms, and another division would give other shares.", "zero_of_the_shifts": "The blank only adds HfO₂ to HfO₂, which should shift nothing, yet its vacuum step lies 0.26 ± 0.05 V from that of the stack with no layer, for an unknown cause. So the zero of these shifts is unsure by about that much, and those from the blank were mostly more negative than the measured ones.", "threshold_shift_of_all_cells_V": {"mean": -1.09, "standard_error": 0.087, "cells": 125, "mean_from_the_stack_with_no_layer": -0.82}, "r2SCAN": {"vacuum_step_hafnia_less_silica_eV": -1.952, "slab_gap_eV": 3.212, "highest_filled_state_shares": {"Si": 0.01, "O": 0.61, "Hf": 0.03, "Tl": 0.34, "La": 0.01}, "lowest_empty_state_shares": {"Si": 0.01, "O": 0.35, "Hf": 0.03, "Tl": 0.53, "La": 0.08}, "threshold_shift_V": 0.56, "largest_force_left_eV_per_angstrom": 0.086, "dopants": {"La": {"effective_coordination_number": 4.22, "oxygen_bond_angstrom": 2.322, "share_of_its_oxygens_on_Si": 0.56, "share_of_its_oxygens_on_Hf": 0.44}, "Tl": {"effective_coordination_number": 3.23, "oxygen_bond_angstrom": 2.629, "share_of_its_oxygens_on_Si": 0.47, "share_of_its_oxygens_on_Hf": 0.65}}, "Si_O_Si_bridges": 44, "oxygens_on_one_Si": 8, "O_O_bonds": 0}, "structure_from_the_learned_potentials": {"cell_angstrom": [10.5, 10.5, 29.0], "elements": "Si O O O O O O O O O Si Si O Si O O O O O Si O O Si Si Si O O Si O O O O O Si Si Si Si O O O Si O Si O O Si O Si O O O O O O O Si Si O O Si O Si Si O O Si O O O O O Si Hf Hf O Hf Hf O O O Hf O Hf O O O O O O O O O O O Hf Hf O O O O O O O O O O O Hf O O O Hf O Hf Hf O Hf O O Hf O Hf Hf O O Hf O O Hf O O Hf Hf O Hf O O O Hf O Hf O O Hf Tl O Tl O O O Tl Tl La La Tl O Tl O", "tags": "01001000000011111010000110011010001111010101011010101011001001100001111011121212221222222221112211222112122112121211121212221112211121211112122111111111111111", "positions_angstrom": [[1.001, 0.464, 6.159], [0.725, 9.242, 9.878], [0.733, 9.462, 5.533], [10.414, 1.648, 5.818], [2.716, 8.677, 11.601], [9.079, 9.995, 8.497], [3.467, 5.588, 7.372], [7.79, 6.24, 5.171], [2.524, 7.428, 5.546], [0.857, 7.606, 7.484], [3.625, 1.691, 6.623], [9.263, 5.832, 5.754], [9.672, 2.171, 12.182], [4.169, 9.435, 11.579], [7.216, 1.32, 12.489], [7.525, 3.861, 12.075], [7.13, 6.504, 11.595], [1.061, 4.887, 7.721], [0.824, 0.035, 12.142], [0.24, 6.236, 8.114], [2.949, 3.075, 7.11], [9.174, 3.035, 7.851], [0.988, 7.881, 5.882], [7.988, 5.192, 11.242], [2.466, 4.032, 11.179], [4.939, 6.402, 5.223], [7.831, 2.153, 5.793], [0.482, 1.524, 11.463], [0.109, 6.445, 9.688], [4.55, 7.909, 7.303], [4.941, 1.866, 10.173], [6.599, 3.22, 7.851], [0.977, 0.293, 7.765], [2.572, 4.368, 7.984], [8.109, 2.34, 11.676], [0.056, 10.423, 9.002], [0.275, 6.273, 11.274], [7.433, 8.91, 10.343], [10.41, 6.859, 5.162], [5.342, 8.333, 11.993], [3.802, 6.824, 6.338], [7.992, 2.3, 10.055], [9.294, 2.764, 6.227], [7.971, 4.807, 9.653], [5.089, 1.95, 5.955], [6.388, 7.761, 10.887], [2.728, 4.125, 9.572], [7.906, 3.385, 8.828], [1.687, 2.594, 11.537], [3.947, 0.714, 7.856], [4.112, 0.103, 12.646], [9.305, 6.053, 7.378], [0.059, 1.237, 9.94], [6.349, 5.993, 7.333], [1.514, 5.307, 11.601], [5.253, 0.981, 16.145], [7.565, 9.588, 8.827], [6.233, 4.165, 5.396], [0.385, 7.752, 11.983], [6.339, 5.727, 5.726], [6.504, 0.295, 8.601], [4.962, 0.638, 9.168], [1.177, 9.079, 11.415], [2.498, 0.951, 5.711], [7.126, 8.416, 7.808], [6.422, 2.822, 6.264], [9.533, 4.225, 5.502], [9.463, 5.524, 11.828], [5.627, 7.138, 9.605], [3.742, 4.079, 12.1], [4.483, 9.808, 10.024], [5.906, 7.376, 8.038], [1.82, 2.779, 19.66], [8.798, 2.739, 19.654], [5.304, 1.477, 17.795], [8.814, 7.03, 23.41], [5.321, 8.065, 19.778], [1.81, 8.285, 21.825], [3.574, 9.473, 20.146], [1.813, 0.31, 22.02], [3.563, 9.697, 22.309], [5.313, 8.285, 21.827], [7.109, 5.506, 18.487], [0.066, 5.881, 23.833], [3.563, 3.074, 23.78], [8.813, 5.558, 22.024], [0.063, 8.32, 23.782], [5.311, 3.034, 21.824], [7.059, 3.073, 23.78], [7.062, 8.323, 23.785], [3.564, 0.634, 23.834], [5.293, 9.322, 18.183], [0.014, 5.297, 16.189], [7.066, 9.48, 20.115], [3.563, 4.446, 22.309], [0.063, 9.695, 22.312], [3.524, 6.35, 16.554], [3.586, 6.937, 19.928], [0.064, 3.072, 23.778], [7.062, 0.633, 23.838], [1.813, 3.035, 21.824], [8.771, 1.368, 18.027], [3.863, 0.091, 16.258], [3.564, 5.883, 23.836], [1.929, 4.089, 18.087], [8.812, 8.285, 21.827], [5.315, 0.309, 22.02], [0.023, 0.188, 18.185], [7.07, 4.169, 20.172], [5.312, 5.56, 22.021], [9.108, 6.587, 18.556], [7.062, 9.696, 22.314], [1.901, 9.368, 18.125], [1.814, 7.03, 23.407], [5.305, 2.879, 19.667], [8.674, 4.071, 18.122], [7.108, 0.185, 18.31], [8.812, 0.309, 22.025], [5.304, 4.264, 18.22], [5.314, 1.78, 23.408], [7.062, 6.934, 19.991], [8.813, 1.781, 23.409], [5.312, 7.03, 23.41], [7.061, 5.884, 23.834], [3.537, 4.176, 20.164], [3.523, 0.187, 18.381], [3.638, 1.658, 19.806], [0.064, 0.633, 23.834], [1.814, 1.782, 23.407], [0.06, 4.132, 20.069], [0.057, 9.147, 20.064], [1.921, 8.156, 19.729], [7.062, 4.446, 22.309], [0.056, 1.588, 19.795], [0.064, 4.446, 22.308], [5.361, 6.724, 18.256], [6.977, 1.649, 19.769], [1.436, 6.558, 18.684], [8.703, 8.163, 19.72], [1.816, 5.56, 22.017], [0.055, 5.176, 18.126], [3.559, 8.324, 23.779], [8.812, 3.035, 21.825], [3.517, 5.515, 18.431], [1.598, 2.185, 15.695], [1.847, 1.394, 18.064], [7.586, 3.57, 15.573], [8.73, 9.361, 18.103], [6.602, 0.02, 16.205], [7.068, 6.09, 16.471], [1.741, 9.134, 15.362], [2.064, 5.455, 14.722], [5.305, 7.663, 16.242], [4.968, 2.178, 12.49], [8.504, 10.489, 14.309], [5.294, 2.123, 15.055], [9.114, 7.08, 15.547], [0.21, 0.228, 16.221]]}, "structure_after_r2SCAN": {"cell_angstrom": [10.5, 10.5, 29.0], "elements": "Si O O O O O O O O O Si Si O Si O O O O O Si O O Si Si Si O O Si O O O O O Si Si Si Si O O O Si O Si O O Si O Si O O O O O O O Si Si O O Si O Si Si O O Si O O O O O Si Hf Hf O Hf Hf O O O Hf O Hf O O O O O O O O O O O Hf Hf O O O O O O O O O O O Hf O O O Hf O Hf Hf O Hf O O Hf O Hf Hf O O Hf O O Hf O O Hf Hf O Hf O O O Hf O Hf O O Hf Tl O Tl O O O Tl Tl La La Tl O Tl O", "tags": "01001000000011111010000110011010001111010101011010101011001001100001111011121212221222222221112211222112122112121211121212221112211121211112122111111111111111", "positions_angstrom": [[1.001, 0.464, 6.159], [0.742, 9.245, 9.865], [0.733, 9.462, 5.533], [10.414, 1.648, 5.818], [2.74, 8.69, 11.588], [9.079, 9.995, 8.497], [3.467, 5.588, 7.372], [7.79, 6.24, 5.171], [2.524, 7.428, 5.546], [0.857, 7.606, 7.484], [3.625, 1.691, 6.623], [9.263, 5.832, 5.754], [9.706, 2.196, 12.165], [4.185, 9.464, 11.572], [7.251, 1.298, 12.432], [7.552, 3.857, 12.068], [7.1, 6.493, 11.612], [1.061, 4.887, 7.721], [0.858, 0.047, 12.123], [0.24, 6.236, 8.114], [2.949, 3.075, 7.11], [9.174, 3.035, 7.851], [0.988, 7.881, 5.882], [7.985, 5.199, 11.234], [2.471, 4.041, 11.152], [4.939, 6.402, 5.223], [7.831, 2.153, 5.793], [0.508, 1.532, 11.442], [0.069, 6.474, 9.676], [4.55, 7.909, 7.303], [4.945, 1.899, 10.119], [6.599, 3.22, 7.851], [0.977, 0.293, 7.765], [2.572, 4.368, 7.984], [8.143, 2.339, 11.656], [0.055, 10.42, 8.996], [0.263, 6.292, 11.25], [7.442, 8.9, 10.342], [10.41, 6.859, 5.162], [5.35, 8.352, 11.978], [3.802, 6.824, 6.338], [8.014, 2.301, 10.043], [9.294, 2.764, 6.227], [7.967, 4.814, 9.65], [5.089, 1.95, 5.955], [6.389, 7.76, 10.878], [2.751, 4.117, 9.558], [7.906, 3.385, 8.828], [1.717, 2.594, 11.509], [3.947, 0.714, 7.856], [4.139, 0.129, 12.64], [9.305, 6.053, 7.378], [0.063, 1.235, 9.933], [6.349, 5.993, 7.333], [1.485, 5.298, 11.532], [5.365, 1.111, 15.826], [7.565, 9.588, 8.827], [6.233, 4.165, 5.396], [0.41, 7.761, 11.97], [6.339, 5.727, 5.726], [6.504, 0.295, 8.601], [4.968, 0.647, 9.148], [1.2, 9.087, 11.395], [2.498, 0.951, 5.711], [7.126, 8.416, 7.808], [6.422, 2.822, 6.264], [9.533, 4.225, 5.502], [9.448, 5.566, 11.83], [5.625, 7.136, 9.604], [3.733, 4.141, 12.091], [4.492, 9.831, 10.021], [5.906, 7.376, 8.038], [1.934, 2.813, 19.247], [8.913, 2.76, 19.246], [5.421, 1.528, 17.483], [8.925, 7.04, 22.987], [5.434, 8.101, 19.343], [1.921, 8.294, 21.403], [3.681, 9.494, 19.735], [1.924, 0.32, 21.597], [3.674, 9.706, 21.886], [5.423, 8.294, 21.405], [7.231, 5.535, 18.083], [0.177, 5.89, 23.41], [3.673, 3.083, 23.358], [8.924, 5.568, 21.601], [0.174, 8.33, 23.359], [5.422, 3.044, 21.401], [7.17, 3.082, 23.357], [7.173, 8.333, 23.362], [3.675, 0.643, 23.411], [5.399, 9.359, 17.76], [0.059, 5.281, 15.782], [7.173, 9.506, 19.704], [3.674, 4.455, 21.886], [0.174, 9.705, 21.889], [3.676, 6.348, 16.142], [3.699, 6.973, 19.489], [0.174, 3.082, 23.356], [7.173, 0.643, 23.416], [1.924, 3.045, 21.401], [8.89, 1.399, 17.628], [3.957, 0.256, 15.899], [3.674, 5.892, 23.414], [2.045, 4.11, 17.662], [8.923, 8.294, 21.405], [5.426, 0.319, 21.597], [0.136, 0.221, 17.776], [7.181, 4.2, 19.757], [5.423, 5.569, 21.598], [9.243, 6.602, 18.181], [7.173, 9.705, 21.891], [2.029, 9.39, 17.698], [1.925, 7.04, 22.985], [5.42, 2.904, 19.249], [8.795, 4.091, 17.716], [7.227, 0.225, 17.926], [8.923, 0.318, 21.602], [5.421, 4.293, 17.813], [5.424, 1.79, 22.985], [7.177, 6.973, 19.566], [8.924, 1.791, 22.986], [5.423, 7.04, 22.987], [7.172, 5.894, 23.411], [3.648, 4.206, 19.747], [3.626, 0.23, 17.998], [3.74, 1.689, 19.428], [0.174, 0.643, 23.412], [1.925, 1.792, 22.984], [0.178, 4.163, 19.658], [0.171, 9.178, 19.643], [2.03, 8.177, 19.296], [7.172, 4.456, 21.886], [0.167, 1.619, 19.395], [0.175, 4.456, 21.886], [5.489, 6.738, 17.852], [7.106, 1.679, 19.39], [1.555, 6.592, 18.24], [8.818, 8.193, 19.294], [1.926, 5.57, 21.594], [0.174, 5.199, 17.716], [3.67, 8.334, 23.356], [8.923, 3.044, 21.402], [3.642, 5.538, 18.013], [1.808, 2.215, 15.288], [1.951, 1.421, 17.681], [8.003, 3.553, 15.203], [8.827, 9.383, 17.678], [6.704, 0.145, 15.842], [7.222, 6.115, 16.074], [1.925, 9.206, 14.97], [2.166, 5.512, 14.341], [5.465, 7.619, 15.791], [5.017, 2.236, 12.41], [8.641, 10.42, 14.108], [5.4, 2.327, 14.827], [9.258, 7.082, 15.094], [0.33, 0.279, 15.824]]}, "run_times": ["melt and quench of 2 cells with the learned potential PET-MAD, 64 runs (158 atoms): 2,806 to 4,915 s each on 4 vCPUs (AMD EPYC, Intel Xeon).", "r²SCAN relaxation, 125 runs (158 atoms): 82 to 870 s each on 16 vCPUs (AMD EPYC, Intel Xeon).", "HSE06 single point, 4 runs (158 atoms): 416 to 994 s each on 16 vCPUs (AMD EPYC, Intel Xeon)."]}